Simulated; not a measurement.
{"formula": "Ta3Au", "space_group": "Pm-3n", "property": "relaxed structure and formation energy", "method": {"name": "r²SCAN", "program": "our DFT code", "known_error": "On alloys and other crystals with few anions or none in our tests, it missed measured formation enthalpies by 0.05 eV per atom and volumes by 1.5% on average. Its competing phases and elements may have used any of our builds. Put on one zero, their energies agreed within 0.13 meV per atom in nine of ten, but about one magnetic run in fifty ended in another state."}, "notes": ["A learned potential took the relaxation's first steps, and DFT finished it. No distortion of lower symmetry was looked for, except any that an order of spins or orbitals brings, so the crystal may be unstable against one.", "The values with spin–orbit coupling rest on a further run, with no atom moved and the spins started along c. All the others leave it out. In our tests on six compounds, our DFT code and VASP differed by 0.01 eV per atom on average in the coupling's effect on the formation energy.", "The hull is built from a list of measured and predicted phases of these elements, in the same method. Most of those were relaxed by a learned potential and then loosely by DFT, which in a few left the potential's cell as it was.", "In our tests the cohesive energies of 22 transition metals missed by 0.4 eV per atom on average, and a compound carries its elements' errors in proportion.", "The states at the Fermi level are averaged over about 0.1 eV.", "The formation energy is relative to bcc Ta and fcc Au."], "caution": "Some of these results are doubtful; see the notes after them.", "structure": {"cell": {"a": 5.21}, "sites": [["Ta", "6c", 0.25, 0, 0.5], ["Au", "2a", 0, 0, 0]], "relaxed_in": "r²SCAN", "before_relaxation": {"source": "a measured one from the Crystallography Open Database", "space_group": "Pm-3n", "cell": {"a": 5.22}, "sites": [["Ta", "6c", 0.25, 0, 0.5], ["Au", "2a", 0, 0, 0]]}}, "values": {"formation_energy_eV_per_atom": -0.06, "energy_above_hull_meV_per_atom": 55, "cohesive_energy_eV_per_atom": 6.88, "band_gap_eV": 0.0, "states_at_fermi_level_per_eV_per_atom": 1.47, "unenhanced_sommerfeld_coefficient_mJ_per_K2_per_mol_of_atoms": 3.47, "density_g_per_cm3": 17.37, "volume_Å3_per_atom": 17.68, "magnetic_order": "ferromagnetic", "kind_of_order_is_decided_in_this_method": false, "net_moment_μB_per_formula_unit": 0.43, "formation_energy_with_spin_orbit_eV_per_atom": -0.098, "band_gap_with_spin_orbit_eV": 0.0, "dimensions_of_bonding": 3, "is_polar": false, "nearest_neighbours_Å": {"Ta–Ta": 2.61, "Ta–Au": 2.91}, "neighbours": {"Ta": "10 Ta (2 at 2.61 and 8 at 3.19 Å) and 4 Au at 2.91 Å", "Au": "12 Ta at 2.91 Å [icosahedron]"}, "lowest_mixture_of_other_formulas": [{"formula": "Ta8Au", "space_group": "I4/mmm", "share_of_atoms": 0.519, "formation_energy_eV_per_atom": -0.062, "structure_is_from": "Alexandria"}, {"formula": "Ta3Au2", "space_group": "I4/mmm", "share_of_atoms": 0.481, "formation_energy_eV_per_atom": -0.172, "structure_is_by_analogy": true}], "energy_above_that_mixture_meV_per_atom": 55}, "measured": ["Measured at an unlisted temperature: a = 5.220 Å (Zeitschrift für Metallkunde 52, 189, 1961; COD 1510309). The relaxed volume is 0.6% smaller.", "Measured: band gap 0 eV (A15, a metal, no gap).", "Measured: volume 17.78 Å³/atom (diffraction)."], "notes_on_the_results": {"notes": ["Another structure of this formula, one built by analogy with a form of Nb₃Au, in space group Cmmm, lies 5 meV per atom below the crystal, which counts as a tie, and has nearly the same volume.", "The relaxed crystal is itself among the listed phases, one from the Materials Project, and the Materials Project or the COD lists a sample in its space group.", "The magnetic order is undecided, since the lowest states are too close to rank with confidence. DFT often gives a metal weak moments that the real one lacks, so this one's may not be real.", "Its states at the Fermi level have no value with spin–orbit coupling, since the ground state and the further runs with it and without it don't all have the same net moment, which may or may not be the coupling's doing."]}, "run_times": {"relaxation_and_ground_state": ["Our DFT code, r²SCAN single point, 8 runs (8 atoms): from 4 s (500 k-points, light settings) to 54 s (500 k-points, spin-polarised, light settings) on 4 vCPUs, summing to 2.4 min.", "Our DFT code, r²SCAN single point, 3 runs (16 atoms, spin-polarised, light settings): from 15 s to 39 s (both of those: 250 k-points) on 16 vCPUs, summing to 77 s.", "Our DFT code, r²SCAN relaxation (8 atoms, 256 k-points, 4 steps): 5 s on 4 vCPUs (AMD EPYC).", "Our DFT code, r²SCAN single point with band energies (8 atoms, 686 k-points, bands at 78 k-points, spin-polarised): 5 s on 16 vCPUs (AMD EPYC).", "Our DFT code, r²SCAN single point with density of states, 2 runs (8 atoms, 128 k-points, 1,024-point k-mesh for the density of states, spin-polarised): 17 to 21 s each on 4 vCPUs (Intel Xeon).", "Our DFT code, r²SCAN+SOC single point with density of states (8 atoms, 128 k-points, 1,024-point k-mesh for the density of states): 38 s on 16 vCPUs (AMD EPYC).", "Together these used 44 vCPU-minutes."]}}